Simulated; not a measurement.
{"formula": "Ca5Al2Si2N8", "space_group": "Pbcn", "property": "shifts of the vibrations at Γ with pressure", "method": {"name": "harmonic modes at Γ, from force constants by perturbation theory in r²SCAN, in cells with 2% less and more volume, with the shape and atoms relaxed", "program": "The DFT code, with our own scripts for the modes and their slopes", "known_error": "In our tests on 14 insulators without moments, half of 62 measured slopes, all under 10 cm⁻¹ per GPa, were met within 0.4, and nine in ten within 1.1."}, "notes": ["A Grüneisen parameter is −d ln ν/d ln V, and a slope is that times the frequency over the bulk modulus, both at zero pressure and 0 K.", "In our tests, two codes' Grüneisen parameters differed by up to 0.15 for lines above 170 cm⁻¹, and mostly by up to 0.4 for those from 90 to 150, and none under 90 was compared. For a line near 90 cm⁻¹ that pressure softens fast, they were −5.9 and −4.4.", "Polar modes are taken at their transverse frequencies.", "The remaining notes are on the crystal's structure and ground state.", "The gap in r²SCAN is typically 20 to 30% too narrow, by our tests."], "structure": {"cell": {"a": 9.225, "b": 6.141, "c": 15.448}, "sites": [["Ca", "4c", 0, 0.1384, 0.25], ["Ca", "8d", 0.141, 0.1259, 0.5748], ["Ca", "8d", 0.1976, 0.1698, 0.8964], ["Al", "8d", 0.1451, 0.411, 0.737], ["Si", "8d", 0.0065, 0.4064, 0.4294], ["N", "8d", 0.0188, 0.4275, 0.8385], ["N", "8d", 0.0466, 0.1409, 0.4097], ["N", "8d", 0.1409, 0.4858, 0.0052], ["N", "8d", 0.2242, 0.1362, 0.7328]], "relaxed_in": "r²SCAN", "starting_structure": "a calculated one from the Materials Project"}, "values": {"highest_mode_slope_cm-1_per_GPa": 7.5, "highest_mode_gruneisen_parameter": 1.08, "least_gruneisen_parameter_of_modes_from_50_cm-1": 0.0, "modes": [{"frequency_cm-1": 91, "symmetry": "B1g", "allowed_in": "Raman", "gruneisen_parameter": 1.4, "slope_cm-1_per_GPa": 0.9, "kinetic_energy_and_motion": "Ca 44%, Al 27%, N 26%"}, {"frequency_cm-1": 96, "symmetry": "B1u", "allowed_in": "infrared", "gruneisen_parameter": 0.4, "slope_cm-1_per_GPa": 0.3, "kinetic_energy_and_motion": "Ca 58%, N 25%, Si 16%"}, {"frequency_cm-1": 97, "symmetry": "Au", "allowed_in": "neither Raman nor infrared", "gruneisen_parameter": 0.7, "slope_cm-1_per_GPa": 0.5, "kinetic_energy_and_motion": "Ca 67%, N 17%, Si 15%"}, {"frequency_cm-1": 105, "symmetry": "B3g", "allowed_in": "Raman", "gruneisen_parameter": 3.3, "slope_cm-1_per_GPa": 2.5, "kinetic_energy_and_motion": "Ca 94%"}, {"frequency_cm-1": 107, "symmetry": "B3u", "allowed_in": "infrared", "gruneisen_parameter": 4.6, "slope_cm-1_per_GPa": 3.6, "kinetic_energy_and_motion": "Ca 89%"}, {"frequency_cm-1": 110, "symmetry": "Ag", "allowed_in": "Raman", "gruneisen_parameter": 0.9, "slope_cm-1_per_GPa": 0.8, "kinetic_energy_and_motion": "Ca 61%, Al 20%, N 17%"}, {"frequency_cm-1": 114, "symmetry": "B1g", "allowed_in": "Raman", "gruneisen_parameter": 5.2, "slope_cm-1_per_GPa": 4.3, "kinetic_energy_and_motion": "Ca 77%, N 17%"}, {"frequency_cm-1": 117, "symmetry": "B1u", "allowed_in": "infrared", "gruneisen_parameter": 2.0, "slope_cm-1_per_GPa": 1.7, "kinetic_energy_and_motion": "Ca 85%"}, {"frequency_cm-1": 119, "symmetry": "Ag", "allowed_in": "Raman", "gruneisen_parameter": 1.4, "slope_cm-1_per_GPa": 1.2, "kinetic_energy_and_motion": "Ca 75%"}, {"frequency_cm-1": 133, "symmetry": "B2g", "allowed_in": "Raman", "gruneisen_parameter": 1.4, "slope_cm-1_per_GPa": 1.4, "kinetic_energy_and_motion": "Ca 95%"}, {"frequency_cm-1": 136, "symmetry": "B3g", "allowed_in": "Raman", "gruneisen_parameter": 1.8, "slope_cm-1_per_GPa": 1.8, "kinetic_energy_and_motion": "Ca 49%, N 35%, Al 16%"}, {"frequency_cm-1": 137, "symmetry": "Au", "allowed_in": "neither Raman nor infrared", "gruneisen_parameter": 1.5, "slope_cm-1_per_GPa": 1.5, "kinetic_energy_and_motion": "Ca 92%"}, {"frequency_cm-1": 139, "symmetry": "B3u", "allowed_in": "infrared", "gruneisen_parameter": 0.0, "slope_cm-1_per_GPa": 0.0, "kinetic_energy_and_motion": "Ca 46%, N 38%"}, {"frequency_cm-1": 139, "symmetry": "B1g", "allowed_in": "Raman", "gruneisen_parameter": 1.0, "slope_cm-1_per_GPa": 1.0, "kinetic_energy_and_motion": "Ca 77%, N 16%"}, {"frequency_cm-1": 140, "symmetry": "B2g", "allowed_in": "Raman", "gruneisen_parameter": 1.6, "slope_cm-1_per_GPa": 1.6, "kinetic_energy_and_motion": "Ca 92%"}, {"frequency_cm-1": 143, "symmetry": "B2u", "allowed_in": "infrared", "gruneisen_parameter": 2.4, "slope_cm-1_per_GPa": 2.5, "kinetic_energy_and_motion": "Ca 86%"}, {"frequency_cm-1": 148, "symmetry": "B2u", "allowed_in": "infrared", "gruneisen_parameter": 0.9, "slope_cm-1_per_GPa": 1.0, "kinetic_energy_and_motion": "Ca 73%"}, {"frequency_cm-1": 151, "symmetry": "B1u", "allowed_in": "infrared", "gruneisen_parameter": 1.9, "slope_cm-1_per_GPa": 2.1, "kinetic_energy_and_motion": "Ca 58%, N 28%"}, {"frequency_cm-1": 152, "symmetry": "Ag", "allowed_in": "Raman", "gruneisen_parameter": 2.5, "slope_cm-1_per_GPa": 2.8, "kinetic_energy_and_motion": "Ca 69%, N 23%"}, {"frequency_cm-1": 153, "symmetry": "B3u", "allowed_in": "infrared", "gruneisen_parameter": 1.7, "slope_cm-1_per_GPa": 1.8, "kinetic_energy_and_motion": "Ca 72%"}, {"frequency_cm-1": 157, "symmetry": "B3g", "allowed_in": "Raman", "gruneisen_parameter": 1.5, "slope_cm-1_per_GPa": 1.7, "kinetic_energy_and_motion": "Ca 81%, N 15%"}, {"frequency_cm-1": 164, "symmetry": "B1g", "allowed_in": "Raman", "gruneisen_parameter": 2.2, "slope_cm-1_per_GPa": 2.7, "kinetic_energy_and_motion": "Ca 69%, N 21%"}, {"frequency_cm-1": 165, "symmetry": "Ag", "allowed_in": "Raman", "gruneisen_parameter": 1.9, "slope_cm-1_per_GPa": 2.2, "kinetic_energy_and_motion": "Ca 80%"}, {"frequency_cm-1": 165, "symmetry": "B3u", "allowed_in": "infrared", "gruneisen_parameter": 1.8, "slope_cm-1_per_GPa": 2.2, "kinetic_energy_and_motion": "Ca 46%, N 31%, Al 19%"}, {"frequency_cm-1": 167, "symmetry": "Au", "allowed_in": "neither Raman nor infrared", "gruneisen_parameter": 1.4, "slope_cm-1_per_GPa": 1.6, "kinetic_energy_and_motion": "Ca 77%"}, {"frequency_cm-1": 170, "symmetry": "B2u", "allowed_in": "infrared", "gruneisen_parameter": 0.67, "slope_cm-1_per_GPa": 0.8, "kinetic_energy_and_motion": "Ca 54%, N 35%"}, {"frequency_cm-1": 173, "symmetry": "Au", "allowed_in": "neither Raman nor infrared", "gruneisen_parameter": 1.85, "slope_cm-1_per_GPa": 2.3, "kinetic_energy_and_motion": "Ca 91%"}, {"frequency_cm-1": 174, "symmetry": "B2u", "allowed_in": "infrared", "gruneisen_parameter": 1.78, "slope_cm-1_per_GPa": 2.3, "kinetic_energy_and_motion": "Ca 85%"}, {"frequency_cm-1": 175, "symmetry": "B1u", "allowed_in": "infrared", "gruneisen_parameter": 1.85, "slope_cm-1_per_GPa": 2.4, "kinetic_energy_and_motion": "Ca 66%, N 20%"}, {"frequency_cm-1": 181, "symmetry": "B3g", "allowed_in": "Raman", "gruneisen_parameter": 1.3, "slope_cm-1_per_GPa": 1.7, "kinetic_energy_and_motion": "Ca 66%, N 20%"}, {"frequency_cm-1": 183, "symmetry": "B1u", "allowed_in": "infrared", "gruneisen_parameter": 1.29, "slope_cm-1_per_GPa": 1.7, "kinetic_energy_and_motion": "Ca 60%, N 30%"}, {"frequency_cm-1": 186, "symmetry": "B3g", "allowed_in": "Raman", "gruneisen_parameter": 1.19, "slope_cm-1_per_GPa": 1.6, "kinetic_energy_and_motion": "Ca 81%"}, {"frequency_cm-1": 186, "symmetry": "B3u", "allowed_in": "infrared", "gruneisen_parameter": 1.87, "slope_cm-1_per_GPa": 2.5, "kinetic_energy_and_motion": "Ca 56%, N 26%, Si 17%"}, {"frequency_cm-1": 188, "symmetry": "Ag", "allowed_in": "Raman", "gruneisen_parameter": 1.04, "slope_cm-1_per_GPa": 1.4, "kinetic_energy_and_motion": "Ca 63%, N 33%"}, {"frequency_cm-1": 189, "symmetry": "Au", "allowed_in": "neither Raman nor infrared", "gruneisen_parameter": 0.65, "slope_cm-1_per_GPa": 0.9, "kinetic_energy_and_motion": "Ca 63%, N 20%, Si 17%"}, {"frequency_cm-1": 191, "symmetry": "B3g", "allowed_in": "Raman", "gruneisen_parameter": 1.53, "slope_cm-1_per_GPa": 2.1, "kinetic_energy_and_motion": "Ca 74%"}, {"frequency_cm-1": 191, "symmetry": "B2g", "allowed_in": "Raman", "gruneisen_parameter": 1.86, "slope_cm-1_per_GPa": 2.6, "kinetic_energy_and_motion": "Ca 90%"}, {"frequency_cm-1": 191, "symmetry": "B3u", "allowed_in": "infrared", "gruneisen_parameter": 1.0, "slope_cm-1_per_GPa": 1.4, "kinetic_energy_and_motion": "Ca 62%, N 19%"}, {"frequency_cm-1": 192, "symmetry": "B2u", "allowed_in": "infrared", "gruneisen_parameter": 1.33, "slope_cm-1_per_GPa": 1.9, "kinetic_energy_and_motion": "Ca 42%, N 38%"}, {"frequency_cm-1": 197, "symmetry": "Ag", "allowed_in": "Raman", "gruneisen_parameter": 2.01, "slope_cm-1_per_GPa": 2.9, "kinetic_energy_and_motion": "Ca 89%"}, {"frequency_cm-1": 200, "symmetry": "B1u", "allowed_in": "infrared", "gruneisen_parameter": 1.27, "slope_cm-1_per_GPa": 1.9, "kinetic_energy_and_motion": "Ca 68%, N 23%"}, {"frequency_cm-1": 201, "symmetry": "B2g", "allowed_in": "Raman", "gruneisen_parameter": 2.01, "slope_cm-1_per_GPa": 3.0, "kinetic_energy_and_motion": "Ca 92%"}, {"frequency_cm-1": 201, "symmetry": "B2u", "allowed_in": "infrared", "gruneisen_parameter": 1.71, "slope_cm-1_per_GPa": 2.5, "kinetic_energy_and_motion": "Ca 51%, N 34%"}, {"frequency_cm-1": 205, "symmetry": "B1g", "allowed_in": "Raman", "gruneisen_parameter": 1.75, "slope_cm-1_per_GPa": 2.6, "kinetic_energy_and_motion": "Ca 80%"}, {"frequency_cm-1": 212, "symmetry": "B3g", "allowed_in": "Raman", "gruneisen_parameter": 1.85, "slope_cm-1_per_GPa": 2.9, "kinetic_energy_and_motion": "Ca 74%, N 19%"}, {"frequency_cm-1": 215, "symmetry": "Au", "allowed_in": "neither Raman nor infrared", "gruneisen_parameter": 1.64, "slope_cm-1_per_GPa": 2.6, "kinetic_energy_and_motion": "N 44%, Ca 30%, Si 23%"}, {"frequency_cm-1": 216, "symmetry": "B1g", "allowed_in": "Raman", "gruneisen_parameter": 1.63, "slope_cm-1_per_GPa": 2.6, "kinetic_energy_and_motion": "Ca 93%"}, {"frequency_cm-1": 220, "symmetry": "B1u", "allowed_in": "infrared", "gruneisen_parameter": 2.44, "slope_cm-1_per_GPa": 3.9, "kinetic_energy_and_motion": "Ca 63%, N 22%"}, {"frequency_cm-1": 222, "symmetry": "B1g", "allowed_in": "Raman", "gruneisen_parameter": 1.43, "slope_cm-1_per_GPa": 2.3, "kinetic_energy_and_motion": "Ca 86%"}, {"frequency_cm-1": 223, "symmetry": "B3u", "allowed_in": "infrared", "gruneisen_parameter": 1.9, "slope_cm-1_per_GPa": 3.1, "kinetic_energy_and_motion": "Ca 59%, N 21%, Si 15%"}, {"frequency_cm-1": 225, "symmetry": "B2g", "allowed_in": "Raman", "gruneisen_parameter": 1.49, "slope_cm-1_per_GPa": 2.4, "kinetic_energy_and_motion": "Ca 82%"}, {"frequency_cm-1": 227, "symmetry": "B3g", "allowed_in": "Raman", "gruneisen_parameter": 2.02, "slope_cm-1_per_GPa": 3.3, "kinetic_energy_and_motion": "Ca 94%"}, {"frequency_cm-1": 227, "symmetry": "Ag", "allowed_in": "Raman", "gruneisen_parameter": 1.55, "slope_cm-1_per_GPa": 2.6, "kinetic_energy_and_motion": "N 51%, Ca 39%"}, {"frequency_cm-1": 237, "symmetry": "B2u", "allowed_in": "infrared", "gruneisen_parameter": 1.63, "slope_cm-1_per_GPa": 2.8, "kinetic_energy_and_motion": "Ca 59%, N 29%"}, {"frequency_cm-1": 240, "symmetry": "B1g", "allowed_in": "Raman", "gruneisen_parameter": 1.16, "slope_cm-1_per_GPa": 2.0, "kinetic_energy_and_motion": "Ca 51%, N 39%"}, {"frequency_cm-1": 241, "symmetry": "B3u", "allowed_in": "infrared", "gruneisen_parameter": 1.29, "slope_cm-1_per_GPa": 2.3, "kinetic_energy_and_motion": "N 44%, Ca 42%"}, {"frequency_cm-1": 243, "symmetry": "B2u", "allowed_in": "infrared", "gruneisen_parameter": 0.93, "slope_cm-1_per_GPa": 1.6, "kinetic_energy_and_motion": "N 51%, Ca 26%, Al 15%"}, {"frequency_cm-1": 243, "symmetry": "Ag", "allowed_in": "Raman", "gruneisen_parameter": 1.02, "slope_cm-1_per_GPa": 1.8, "kinetic_energy_and_motion": "Ca 50%, N 36%"}, {"frequency_cm-1": 245, "symmetry": "B1u", "allowed_in": "infrared", "gruneisen_parameter": 1.81, "slope_cm-1_per_GPa": 3.2, "kinetic_energy_and_motion": "Ca 74%, N 19%"}, {"frequency_cm-1": 245, "symmetry": "B2g", "allowed_in": "Raman", "gruneisen_parameter": 0.62, "slope_cm-1_per_GPa": 1.1, "kinetic_energy_and_motion": "Ca 57%, N 23%, Si 15%"}, {"frequency_cm-1": 252, "symmetry": "Ag", "allowed_in": "Raman", "gruneisen_parameter": 1.74, "slope_cm-1_per_GPa": 3.2, "kinetic_energy_and_motion": "Ca 49%, N 31%, Al 19%"}, {"frequency_cm-1": 252, "symmetry": "Au", "allowed_in": "neither Raman nor infrared", "gruneisen_parameter": 1.55, "slope_cm-1_per_GPa": 2.9, "kinetic_energy_and_motion": "Ca 67%, N 18%"}, {"frequency_cm-1": 253, "symmetry": "B3u", "allowed_in": "infrared", "gruneisen_parameter": 1.61, "slope_cm-1_per_GPa": 3.0, "kinetic_energy_and_motion": "Ca 65%, N 28%"}, {"frequency_cm-1": 261, "symmetry": "B1u", "allowed_in": "infrared", "gruneisen_parameter": 1.52, "slope_cm-1_per_GPa": 2.9, "kinetic_energy_and_motion": "N 51%, Ca 45%"}, {"frequency_cm-1": 266, "symmetry": "B3g", "allowed_in": "Raman", "gruneisen_parameter": 0.93, "slope_cm-1_per_GPa": 1.8, "kinetic_energy_and_motion": "Ca 46%, N 28%, Si 15%"}, {"frequency_cm-1": 267, "symmetry": "B2g", "allowed_in": "Raman", "gruneisen_parameter": 1.46, "slope_cm-1_per_GPa": 2.8, "kinetic_energy_and_motion": "Ca 60%, N 30%"}, {"frequency_cm-1": 270, "symmetry": "B2u", "allowed_in": "infrared", "gruneisen_parameter": 2.02, "slope_cm-1_per_GPa": 4.0, "kinetic_energy_and_motion": "Ca 64%, N 31%"}, {"frequency_cm-1": 270, "symmetry": "B3u", "allowed_in": "infrared", "gruneisen_parameter": 1.82, "slope_cm-1_per_GPa": 3.6, "kinetic_energy_and_motion": "Ca 64%, N 27%"}, {"frequency_cm-1": 271, "symmetry": "Au", "allowed_in": "neither Raman nor infrared", "gruneisen_parameter": 1.7, "slope_cm-1_per_GPa": 3.4, "kinetic_energy_and_motion": "Ca 64%, N 33%"}, {"frequency_cm-1": 273, "symmetry": "B1u", "allowed_in": "infrared", "gruneisen_parameter": 1.74, "slope_cm-1_per_GPa": 3.5, "kinetic_energy_and_motion": "Ca 72%, N 19%"}, {"frequency_cm-1": 275, "symmetry": "B1g", "allowed_in": "Raman", "gruneisen_parameter": 1.51, "slope_cm-1_per_GPa": 3.0, "kinetic_energy_and_motion": "Ca 49%, N 36%"}, {"frequency_cm-1": 276, "symmetry": "B3g", "allowed_in": "Raman", "gruneisen_parameter": 1.13, "slope_cm-1_per_GPa": 2.3, "kinetic_energy_and_motion": "N 60%, Si 17%"}, {"frequency_cm-1": 276, "symmetry": "B2u", "allowed_in": "infrared", "gruneisen_parameter": 1.62, "slope_cm-1_per_GPa": 3.3, "kinetic_energy_and_motion": "Ca 59%, N 30%"}, {"frequency_cm-1": 279, "symmetry": "B1u", "allowed_in": "infrared", "gruneisen_parameter": 1.24, "slope_cm-1_per_GPa": 2.5, "kinetic_energy_and_motion": "Ca 52%, N 31%, Si 17%"}, {"frequency_cm-1": 280, "symmetry": "Ag", "allowed_in": "Raman", "gruneisen_parameter": 1.35, "slope_cm-1_per_GPa": 2.8, "kinetic_energy_and_motion": "Ca 63%, N 30%"}, {"frequency_cm-1": 284, "symmetry": "B1g", "allowed_in": "Raman", "gruneisen_parameter": 0.9, "slope_cm-1_per_GPa": 1.9, "kinetic_energy_and_motion": "Ca 68%, N 24%"}, {"frequency_cm-1": 286, "symmetry": "Au", "allowed_in": "neither Raman nor infrared", "gruneisen_parameter": 1.5, "slope_cm-1_per_GPa": 3.1, "kinetic_energy_and_motion": "Ca 49%, N 36%"}, {"frequency_cm-1": 292, "symmetry": "B2g", "allowed_in": "Raman", "gruneisen_parameter": 1.67, "slope_cm-1_per_GPa": 3.5, "kinetic_energy_and_motion": "N 64%, Ca 20%"}, {"frequency_cm-1": 293, "symmetry": "B3u", "allowed_in": "infrared", "gruneisen_parameter": 1.78, "slope_cm-1_per_GPa": 3.8, "kinetic_energy_and_motion": "N 50%, Ca 47%"}, {"frequency_cm-1": 299, "symmetry": "B3g", "allowed_in": "Raman", "gruneisen_parameter": 1.3, "slope_cm-1_per_GPa": 2.8, "kinetic_energy_and_motion": "N 44%, Ca 26%, Al 19%"}, {"frequency_cm-1": 302, "symmetry": "B1g", "allowed_in": "Raman", "gruneisen_parameter": 1.6, "slope_cm-1_per_GPa": 3.5, "kinetic_energy_and_motion": "N 66%, Ca 19%"}, {"frequency_cm-1": 304, "symmetry": "B2g", "allowed_in": "Raman", "gruneisen_parameter": 1.13, "slope_cm-1_per_GPa": 2.5, "kinetic_energy_and_motion": "N 73%, Ca 24%"}, {"frequency_cm-1": 304, "symmetry": "Ag", "allowed_in": "Raman", "gruneisen_parameter": 1.74, "slope_cm-1_per_GPa": 3.9, "kinetic_energy_and_motion": "N 60%, Ca 30%"}, {"frequency_cm-1": 304, "symmetry": "B3g", "allowed_in": "Raman", "gruneisen_parameter": 1.46, "slope_cm-1_per_GPa": 3.2, "kinetic_energy_and_motion": "Ca 34%, N 29%, Al 26%"}, {"frequency_cm-1": 306, "symmetry": "B1u", "allowed_in": "infrared", "gruneisen_parameter": 1.31, "slope_cm-1_per_GPa": 2.9, "kinetic_energy_and_motion": "N 37%, Al 30%, Si 22%"}, {"frequency_cm-1": 308, "symmetry": "B2u", "allowed_in": "infrared", "gruneisen_parameter": 1.28, "slope_cm-1_per_GPa": 2.9, "kinetic_energy_and_motion": "Si 47%, N 43%"}, {"frequency_cm-1": 308, "symmetry": "Au", "allowed_in": "neither Raman nor infrared", "gruneisen_parameter": 1.9, "slope_cm-1_per_GPa": 4.3, "kinetic_energy_and_motion": "N 51%, Ca 28%"}, {"frequency_cm-1": 314, "symmetry": "B3g", "allowed_in": "Raman", "gruneisen_parameter": 1.54, "slope_cm-1_per_GPa": 3.5, "kinetic_energy_and_motion": "N 57%, Ca 37%"}, {"frequency_cm-1": 317, "symmetry": "Au", "allowed_in": "neither Raman nor infrared", "gruneisen_parameter": 1.17, "slope_cm-1_per_GPa": 2.7, "kinetic_energy_and_motion": "N 88%"}, {"frequency_cm-1": 321, "symmetry": "B2g", "allowed_in": "Raman", "gruneisen_parameter": 1.18, "slope_cm-1_per_GPa": 2.8, "kinetic_energy_and_motion": "N 75%, Al 19%"}, {"frequency_cm-1": 325, "symmetry": "Au", "allowed_in": "neither Raman nor infrared", "gruneisen_parameter": 1.08, "slope_cm-1_per_GPa": 2.6, "kinetic_energy_and_motion": "N 56%, Al 22%"}, {"frequency_cm-1": 329, "symmetry": "B1u", "allowed_in": "infrared", "gruneisen_parameter": 0.76, "slope_cm-1_per_GPa": 1.8, "kinetic_energy_and_motion": "N 51%, Al 36%"}, {"frequency_cm-1": 330, "symmetry": "B1g", "allowed_in": "Raman", "gruneisen_parameter": 1.03, "slope_cm-1_per_GPa": 2.5, "kinetic_energy_and_motion": "N 67%, Ca 16%"}, {"frequency_cm-1": 331, "symmetry": "B3u", "allowed_in": "infrared", "gruneisen_parameter": 1.78, "slope_cm-1_per_GPa": 4.3, "kinetic_energy_and_motion": "N 50%, Ca 34%"}, {"frequency_cm-1": 337, "symmetry": "B2g", "allowed_in": "Raman", "gruneisen_parameter": 1.11, "slope_cm-1_per_GPa": 2.7, "kinetic_energy_and_motion": "N 59%, Ca 28%"}, {"frequency_cm-1": 343, "symmetry": "B3g", "allowed_in": "Raman", "gruneisen_parameter": 0.52, "slope_cm-1_per_GPa": 1.3, "kinetic_energy_and_motion": "N 59%, Al 32%"}, {"frequency_cm-1": 343, "symmetry": "Ag", "allowed_in": "Raman", "gruneisen_parameter": 1.37, "slope_cm-1_per_GPa": 3.4, "kinetic_energy_and_motion": "N 78%, Si 16%"}, {"frequency_cm-1": 343, "symmetry": "B1u", "allowed_in": "infrared", "gruneisen_parameter": 1.35, "slope_cm-1_per_GPa": 3.4, "kinetic_energy_and_motion": "N 54%, Si 22%, Al 18%"}, {"frequency_cm-1": 344, "symmetry": "B2u", "allowed_in": "infrared", "gruneisen_parameter": 1.47, "slope_cm-1_per_GPa": 3.7, "kinetic_energy_and_motion": "N 39%, Si 34%, Al 16%"}, {"frequency_cm-1": 346, "symmetry": "Au", "allowed_in": "neither Raman nor infrared", "gruneisen_parameter": 1.4, "slope_cm-1_per_GPa": 3.5, "kinetic_energy_and_motion": "N 53%, Ca 30%"}, {"frequency_cm-1": 349, "symmetry": "B3u", "allowed_in": "infrared", "gruneisen_parameter": 1.17, "slope_cm-1_per_GPa": 3.0, "kinetic_energy_and_motion": "N 55%, Ca 40%"}, {"frequency_cm-1": 354, "symmetry": "B2g", "allowed_in": "Raman", "gruneisen_parameter": 1.16, "slope_cm-1_per_GPa": 3.0, "kinetic_energy_and_motion": "N 41%, Al 23%, Ca 21%"}, {"frequency_cm-1": 358, "symmetry": "B1g", "allowed_in": "Raman", "gruneisen_parameter": 1.24, "slope_cm-1_per_GPa": 3.2, "kinetic_energy_and_motion": "N 50%, Ca 29%"}, {"frequency_cm-1": 374, "symmetry": "B1g", "allowed_in": "Raman", "gruneisen_parameter": 0.78, "slope_cm-1_per_GPa": 2.1, "kinetic_energy_and_motion": "N 66%, Si 22%"}, {"frequency_cm-1": 385, "symmetry": "B3u", "allowed_in": "infrared", "gruneisen_parameter": 0.61, "slope_cm-1_per_GPa": 1.7, "kinetic_energy_and_motion": "N 73%"}, {"frequency_cm-1": 385, "symmetry": "Ag", "allowed_in": "Raman", "gruneisen_parameter": 0.77, "slope_cm-1_per_GPa": 2.2, "kinetic_energy_and_motion": "N 46%, Al 27%, Si 18%"}, {"frequency_cm-1": 390, "symmetry": "B3g", "allowed_in": "Raman", "gruneisen_parameter": 0.94, "slope_cm-1_per_GPa": 2.7, "kinetic_energy_and_motion": "N 70%, Al 22%"}, {"frequency_cm-1": 392, "symmetry": "B2u", "allowed_in": "infrared", "gruneisen_parameter": 0.81, "slope_cm-1_per_GPa": 2.3, "kinetic_energy_and_motion": "N 62%, Al 22%"}, {"frequency_cm-1": 393, "symmetry": "B1u", "allowed_in": "infrared", "gruneisen_parameter": 1.23, "slope_cm-1_per_GPa": 3.5, "kinetic_energy_and_motion": "N 61%, Al 29%"}, {"frequency_cm-1": 394, "symmetry": "Au", "allowed_in": "neither Raman nor infrared", "gruneisen_parameter": 0.61, "slope_cm-1_per_GPa": 1.8, "kinetic_energy_and_motion": "Al 59%, N 30%"}, {"frequency_cm-1": 396, "symmetry": "B1g", "allowed_in": "Raman", "gruneisen_parameter": 0.77, "slope_cm-1_per_GPa": 2.2, "kinetic_energy_and_motion": "N 67%, Al 22%"}, {"frequency_cm-1": 403, "symmetry": "B3g", "allowed_in": "Raman", "gruneisen_parameter": 1.1, "slope_cm-1_per_GPa": 3.2, "kinetic_energy_and_motion": "N 70%, Al 15%"}, {"frequency_cm-1": 407, "symmetry": "B2g", "allowed_in": "Raman", "gruneisen_parameter": 1.02, "slope_cm-1_per_GPa": 3.0, "kinetic_energy_and_motion": "Al 55%, N 34%"}, {"frequency_cm-1": 412, "symmetry": "B2u", "allowed_in": "infrared", "gruneisen_parameter": 0.95, "slope_cm-1_per_GPa": 2.9, "kinetic_energy_and_motion": "N 68%, Al 16%"}, {"frequency_cm-1": 416, "symmetry": "Ag", "allowed_in": "Raman", "gruneisen_parameter": 0.53, "slope_cm-1_per_GPa": 1.6, "kinetic_energy_and_motion": "N 46%, Al 30%, Si 21%"}, {"frequency_cm-1": 417, "symmetry": "B2g", "allowed_in": "Raman", "gruneisen_parameter": 0.86, "slope_cm-1_per_GPa": 2.6, "kinetic_energy_and_motion": "N 67%, Al 19%"}, {"frequency_cm-1": 422, "symmetry": "B1g", "allowed_in": "Raman", "gruneisen_parameter": 0.81, "slope_cm-1_per_GPa": 2.5, "kinetic_energy_and_motion": "N 68%"}, {"frequency_cm-1": 425, "symmetry": "Au", "allowed_in": "neither Raman nor infrared", "gruneisen_parameter": 0.97, "slope_cm-1_per_GPa": 3.0, "kinetic_energy_and_motion": "N 52%, Al 43%"}, {"frequency_cm-1": 434, "symmetry": "B1u", "allowed_in": "infrared", "gruneisen_parameter": 1.03, "slope_cm-1_per_GPa": 3.2, "kinetic_energy_and_motion": "N 72%"}, {"frequency_cm-1": 439, "symmetry": "B3u", "allowed_in": "infrared", "gruneisen_parameter": 1.03, "slope_cm-1_per_GPa": 3.3, "kinetic_energy_and_motion": "Al 49%, N 40%"}, {"frequency_cm-1": 440, "symmetry": "Au", "allowed_in": "neither Raman nor infrared", "gruneisen_parameter": 1.24, "slope_cm-1_per_GPa": 4.0, "kinetic_energy_and_motion": "N 59%, Al 20%"}, {"frequency_cm-1": 444, "symmetry": "Ag", "allowed_in": "Raman", "gruneisen_parameter": 0.69, "slope_cm-1_per_GPa": 2.2, "kinetic_energy_and_motion": "N 65%, Si 24%"}, {"frequency_cm-1": 444, "symmetry": "B1u", "allowed_in": "infrared", "gruneisen_parameter": 0.89, "slope_cm-1_per_GPa": 2.9, "kinetic_energy_and_motion": "N 65%, Al 18%"}, {"frequency_cm-1": 447, "symmetry": "B2g", "allowed_in": "Raman", "gruneisen_parameter": 0.75, "slope_cm-1_per_GPa": 2.5, "kinetic_energy_and_motion": "N 46%, Si 40%"}, {"frequency_cm-1": 447, "symmetry": "B2u", "allowed_in": "infrared", "gruneisen_parameter": 1.18, "slope_cm-1_per_GPa": 3.9, "kinetic_energy_and_motion": "N 52%, Al 43%"}, {"frequency_cm-1": 448, "symmetry": "B3u", "allowed_in": "infrared", "gruneisen_parameter": 0.76, "slope_cm-1_per_GPa": 2.5, "kinetic_energy_and_motion": "N 78%"}, {"frequency_cm-1": 451, "symmetry": "B3u", "allowed_in": "infrared", "gruneisen_parameter": 0.67, "slope_cm-1_per_GPa": 2.2, "kinetic_energy_and_motion": "N 64%, Al 16%, Si 16%"}, {"frequency_cm-1": 451, "symmetry": "B3g", "allowed_in": "Raman", "gruneisen_parameter": 0.77, "slope_cm-1_per_GPa": 2.5, "kinetic_energy_and_motion": "N 56%, Si 35%"}, {"frequency_cm-1": 456, "symmetry": "B1g", "allowed_in": "Raman", "gruneisen_parameter": 0.61, "slope_cm-1_per_GPa": 2.0, "kinetic_energy_and_motion": "N 47%, Si 42%"}, {"frequency_cm-1": 456, "symmetry": "Ag", "allowed_in": "Raman", "gruneisen_parameter": 1.19, "slope_cm-1_per_GPa": 4.0, "kinetic_energy_and_motion": "N 47%, Al 30%, Si 20%"}, {"frequency_cm-1": 469, "symmetry": "B3g", "allowed_in": "Raman", "gruneisen_parameter": 0.78, "slope_cm-1_per_GPa": 2.7, "kinetic_energy_and_motion": "Si 41%, N 41%"}, {"frequency_cm-1": 470, "symmetry": "B1u", "allowed_in": "infrared", "gruneisen_parameter": 0.55, "slope_cm-1_per_GPa": 1.9, "kinetic_energy_and_motion": "N 64%, Al 27%"}, {"frequency_cm-1": 480, "symmetry": "B2g", "allowed_in": "Raman", "gruneisen_parameter": 0.71, "slope_cm-1_per_GPa": 2.5, "kinetic_energy_and_motion": "N 56%, Al 21%, Si 20%"}, {"frequency_cm-1": 491, "symmetry": "Ag", "allowed_in": "Raman", "gruneisen_parameter": 0.69, "slope_cm-1_per_GPa": 2.5, "kinetic_energy_and_motion": "N 52%, Si 28%, Al 17%"}, {"frequency_cm-1": 494, "symmetry": "B2g", "allowed_in": "Raman", "gruneisen_parameter": 0.86, "slope_cm-1_per_GPa": 3.1, "kinetic_energy_and_motion": "Si 42%, N 39%, Al 17%"}, {"frequency_cm-1": 506, "symmetry": "B2u", "allowed_in": "infrared", "gruneisen_parameter": 0.7, "slope_cm-1_per_GPa": 2.6, "kinetic_energy_and_motion": "N 77%, Al 19%"}, {"frequency_cm-1": 514, "symmetry": "Au", "allowed_in": "neither Raman nor infrared", "gruneisen_parameter": 0.86, "slope_cm-1_per_GPa": 3.2, "kinetic_energy_and_motion": "N 74%, Al 20%"}, {"frequency_cm-1": 524, "symmetry": "B2u", "allowed_in": "infrared", "gruneisen_parameter": 0.88, "slope_cm-1_per_GPa": 3.4, "kinetic_energy_and_motion": "Al 58%, N 37%"}, {"frequency_cm-1": 525, "symmetry": "Ag", "allowed_in": "Raman", "gruneisen_parameter": 1.07, "slope_cm-1_per_GPa": 4.1, "kinetic_energy_and_motion": "Al 45%, N 37%, Si 16%"}, {"frequency_cm-1": 534, "symmetry": "B1g", "allowed_in": "Raman", "gruneisen_parameter": 1.11, "slope_cm-1_per_GPa": 4.3, "kinetic_energy_and_motion": "Al 41%, N 39%, Si 17%"}, {"frequency_cm-1": 540, "symmetry": "B3u", "allowed_in": "infrared", "gruneisen_parameter": 1.16, "slope_cm-1_per_GPa": 4.6, "kinetic_energy_and_motion": "Al 94%"}, {"frequency_cm-1": 542, "symmetry": "B2g", "allowed_in": "Raman", "gruneisen_parameter": 1.18, "slope_cm-1_per_GPa": 4.7, "kinetic_energy_and_motion": "N 59%, Al 24%, Si 15%"}, {"frequency_cm-1": 544, "symmetry": "B1g", "allowed_in": "Raman", "gruneisen_parameter": 1.09, "slope_cm-1_per_GPa": 4.3, "kinetic_energy_and_motion": "Al 83%"}, {"frequency_cm-1": 558, "symmetry": "B2u", "allowed_in": "infrared", "gruneisen_parameter": 1.0, "slope_cm-1_per_GPa": 4.1, "kinetic_energy_and_motion": "N 84%"}, {"frequency_cm-1": 560, "symmetry": "B1g", "allowed_in": "Raman", "gruneisen_parameter": 0.8, "slope_cm-1_per_GPa": 3.2, "kinetic_energy_and_motion": "N 55%, Si 37%"}, {"frequency_cm-1": 564, "symmetry": "Au", "allowed_in": "neither Raman nor infrared", "gruneisen_parameter": 1.28, "slope_cm-1_per_GPa": 5.3, "kinetic_energy_and_motion": "N 87%"}, {"frequency_cm-1": 565, "symmetry": "Ag", "allowed_in": "Raman", "gruneisen_parameter": 0.97, "slope_cm-1_per_GPa": 4.0, "kinetic_energy_and_motion": "N 59%, Si 20%, Al 19%"}, {"frequency_cm-1": 566, "symmetry": "B3g", "allowed_in": "Raman", "gruneisen_parameter": 0.69, "slope_cm-1_per_GPa": 2.8, "kinetic_energy_and_motion": "N 67%, Si 24%"}, {"frequency_cm-1": 574, "symmetry": "Au", "allowed_in": "neither Raman nor infrared", "gruneisen_parameter": 0.77, "slope_cm-1_per_GPa": 3.2, "kinetic_energy_and_motion": "Al 49%, N 30%, Si 17%"}, {"frequency_cm-1": 575, "symmetry": "B3g", "allowed_in": "Raman", "gruneisen_parameter": 0.93, "slope_cm-1_per_GPa": 3.9, "kinetic_energy_and_motion": "N 44%, Si 30%, Al 24%"}, {"frequency_cm-1": 579, "symmetry": "B2g", "allowed_in": "Raman", "gruneisen_parameter": 1.09, "slope_cm-1_per_GPa": 4.6, "kinetic_energy_and_motion": "N 50%, Al 31%, Si 18%"}, {"frequency_cm-1": 584, "symmetry": "B1u", "allowed_in": "infrared", "gruneisen_parameter": 0.72, "slope_cm-1_per_GPa": 3.1, "kinetic_energy_and_motion": "N 63%, Si 24%"}, {"frequency_cm-1": 584, "symmetry": "B3u", "allowed_in": "infrared", "gruneisen_parameter": 1.19, "slope_cm-1_per_GPa": 5.1, "kinetic_energy_and_motion": "N 78%"}, {"frequency_cm-1": 601, "symmetry": "Ag", "allowed_in": "Raman", "gruneisen_parameter": 0.79, "slope_cm-1_per_GPa": 3.5, "kinetic_energy_and_motion": "N 44%, Si 37%, Al 18%"}, {"frequency_cm-1": 604, "symmetry": "B2u", "allowed_in": "infrared", "gruneisen_parameter": 1.12, "slope_cm-1_per_GPa": 4.9, "kinetic_energy_and_motion": "N 58%, Al 26%"}, {"frequency_cm-1": 605, "symmetry": "Au", "allowed_in": "neither Raman nor infrared", "gruneisen_parameter": 0.92, "slope_cm-1_per_GPa": 4.0, "kinetic_energy_and_motion": "N 56%, Al 28%"}, {"frequency_cm-1": 606, "symmetry": "B1g", "allowed_in": "Raman", "gruneisen_parameter": 0.87, "slope_cm-1_per_GPa": 3.8, "kinetic_energy_and_motion": "N 46%, Si 30%, Al 23%"}, {"frequency_cm-1": 607, "symmetry": "B2g", "allowed_in": "Raman", "gruneisen_parameter": 0.66, "slope_cm-1_per_GPa": 2.9, "kinetic_energy_and_motion": "N 38%, Si 30%, Al 30%"}, {"frequency_cm-1": 620, "symmetry": "B3g", "allowed_in": "Raman", "gruneisen_parameter": 0.87, "slope_cm-1_per_GPa": 4.0, "kinetic_energy_and_motion": "N 59%, Si 21%, Al 19%"}, {"frequency_cm-1": 620, "symmetry": "B3u", "allowed_in": "infrared", "gruneisen_parameter": 0.93, "slope_cm-1_per_GPa": 4.2, "kinetic_energy_and_motion": "N 58%, Al 22%, Si 18%"}, {"frequency_cm-1": 645, "symmetry": "B2g", "allowed_in": "Raman", "gruneisen_parameter": 1.0, "slope_cm-1_per_GPa": 4.7, "kinetic_energy_and_motion": "N 92%; stretches Si–N"}, {"frequency_cm-1": 646, "symmetry": "B1g", "allowed_in": "Raman", "gruneisen_parameter": 1.06, "slope_cm-1_per_GPa": 5.0, "kinetic_energy_and_motion": "N 92%; stretches Si–N"}, {"frequency_cm-1": 655, "symmetry": "B1u", "allowed_in": "infrared", "gruneisen_parameter": 1.2, "slope_cm-1_per_GPa": 5.7, "kinetic_energy_and_motion": "N 67%, Al 27%"}, {"frequency_cm-1": 656, "symmetry": "Ag", "allowed_in": "Raman", "gruneisen_parameter": 1.0, "slope_cm-1_per_GPa": 4.8, "kinetic_energy_and_motion": "N 95%; stretches Si–N"}, {"frequency_cm-1": 674, "symmetry": "B3u", "allowed_in": "infrared", "gruneisen_parameter": 0.61, "slope_cm-1_per_GPa": 3.0, "kinetic_energy_and_motion": "N 62%, Si 36%; stretches Si–N"}, {"frequency_cm-1": 675, "symmetry": "Au", "allowed_in": "neither Raman nor infrared", "gruneisen_parameter": 0.61, "slope_cm-1_per_GPa": 3.0, "kinetic_energy_and_motion": "N 66%, Si 33%; stretches Si–N"}, {"frequency_cm-1": 696, "symmetry": "B3g", "allowed_in": "Raman", "gruneisen_parameter": 1.06, "slope_cm-1_per_GPa": 5.4, "kinetic_energy_and_motion": "N 80%, Al 17%"}, {"frequency_cm-1": 714, "symmetry": "B1u", "allowed_in": "infrared", "gruneisen_parameter": 0.71, "slope_cm-1_per_GPa": 3.7, "kinetic_energy_and_motion": "N 64%, Si 31%; stretches Si–N"}, {"frequency_cm-1": 745, "symmetry": "B2u", "allowed_in": "infrared", "gruneisen_parameter": 0.61, "slope_cm-1_per_GPa": 3.3, "kinetic_energy_and_motion": "N 70%, Si 28%; stretches Si–N"}, {"frequency_cm-1": 783, "symmetry": "Au", "allowed_in": "neither Raman nor infrared", "gruneisen_parameter": 1.0, "slope_cm-1_per_GPa": 5.7, "kinetic_energy_and_motion": "N 64%, Si 35%; stretches Si–N"}, {"frequency_cm-1": 784, "symmetry": "B3u", "allowed_in": "infrared", "gruneisen_parameter": 1.02, "slope_cm-1_per_GPa": 5.8, "kinetic_energy_and_motion": "N 58%, Si 41%; stretches Si–N"}, {"frequency_cm-1": 801, "symmetry": "B1g", "allowed_in": "Raman", "gruneisen_parameter": 1.02, "slope_cm-1_per_GPa": 5.9, "kinetic_energy_and_motion": "N 83%, Si 16%; stretches Si–N"}, {"frequency_cm-1": 803, "symmetry": "B3g", "allowed_in": "Raman", "gruneisen_parameter": 0.91, "slope_cm-1_per_GPa": 5.3, "kinetic_energy_and_motion": "N 92%; stretches Si–N"}, {"frequency_cm-1": 803, "symmetry": "B2g", "allowed_in": "Raman", "gruneisen_parameter": 0.97, "slope_cm-1_per_GPa": 5.7, "kinetic_energy_and_motion": "N 92%; stretches Si–N"}, {"frequency_cm-1": 804, "symmetry": "Ag", "allowed_in": "Raman", "gruneisen_parameter": 0.91, "slope_cm-1_per_GPa": 5.3, "kinetic_energy_and_motion": "N 92%; stretches Si–N"}, {"frequency_cm-1": 819, "symmetry": "B2u", "allowed_in": "infrared", "gruneisen_parameter": 0.89, "slope_cm-1_per_GPa": 5.3, "kinetic_energy_and_motion": "N 80%, Si 18%; stretches Si–N"}, {"frequency_cm-1": 820, "symmetry": "B1u", "allowed_in": "infrared", "gruneisen_parameter": 0.95, "slope_cm-1_per_GPa": 5.7, "kinetic_energy_and_motion": "N 66%, Si 32%; stretches Si–N"}, {"frequency_cm-1": 827, "symmetry": "B3u", "allowed_in": "infrared", "gruneisen_parameter": 1.23, "slope_cm-1_per_GPa": 7.4, "kinetic_energy_and_motion": "N 90%; stretches Si–N"}, {"frequency_cm-1": 829, "symmetry": "B1u", "allowed_in": "infrared", "gruneisen_parameter": 1.2, "slope_cm-1_per_GPa": 7.2, "kinetic_energy_and_motion": "N 91%; stretches Si–N"}, {"frequency_cm-1": 850, "symmetry": "Ag", "allowed_in": "Raman", "gruneisen_parameter": 1.54, "slope_cm-1_per_GPa": 9.6, "kinetic_energy_and_motion": "N 77%, Al 22%"}, {"frequency_cm-1": 850, "symmetry": "B2u", "allowed_in": "infrared", "gruneisen_parameter": 1.54, "slope_cm-1_per_GPa": 9.5, "kinetic_energy_and_motion": "N 77%, Al 22%"}, {"frequency_cm-1": 850, "symmetry": "B3g", "allowed_in": "Raman", "gruneisen_parameter": 1.55, "slope_cm-1_per_GPa": 9.6, "kinetic_energy_and_motion": "N 78%, Al 22%"}, {"frequency_cm-1": 850, "symmetry": "B1u", "allowed_in": "infrared", "gruneisen_parameter": 1.55, "slope_cm-1_per_GPa": 9.6, "kinetic_energy_and_motion": "N 78%, Al 22%"}, {"frequency_cm-1": 852, "symmetry": "B1g", "allowed_in": "Raman", "gruneisen_parameter": 1.19, "slope_cm-1_per_GPa": 7.4, "kinetic_energy_and_motion": "N 84%; stretches Si–N"}, {"frequency_cm-1": 864, "symmetry": "Au", "allowed_in": "neither Raman nor infrared", "gruneisen_parameter": 1.16, "slope_cm-1_per_GPa": 7.3, "kinetic_energy_and_motion": "N 90%; stretches Si–N"}, {"frequency_cm-1": 869, "symmetry": "Au", "allowed_in": "neither Raman nor infrared", "gruneisen_parameter": 1.1, "slope_cm-1_per_GPa": 7.0, "kinetic_energy_and_motion": "N 70%, Si 26%; stretches Si–N"}, {"frequency_cm-1": 869, "symmetry": "B3u", "allowed_in": "infrared", "gruneisen_parameter": 1.1, "slope_cm-1_per_GPa": 7.0, "kinetic_energy_and_motion": "N 81%, Si 16%; stretches Si–N"}, {"frequency_cm-1": 873, "symmetry": "B3u", "allowed_in": "infrared", "gruneisen_parameter": 1.16, "slope_cm-1_per_GPa": 7.3, "kinetic_energy_and_motion": "N 80%, Si 16%; stretches Si–N"}, {"frequency_cm-1": 873, "symmetry": "B1g", "allowed_in": "Raman", "gruneisen_parameter": 1.28, "slope_cm-1_per_GPa": 8.1, "kinetic_energy_and_motion": "N 91%"}, {"frequency_cm-1": 878, "symmetry": "B2g", "allowed_in": "Raman", "gruneisen_parameter": 1.27, "slope_cm-1_per_GPa": 8.1, "kinetic_energy_and_motion": "N 81%; stretches Si–N"}, {"frequency_cm-1": 879, "symmetry": "B3g", "allowed_in": "Raman", "gruneisen_parameter": 1.12, "slope_cm-1_per_GPa": 7.2, "kinetic_energy_and_motion": "N 68%, Si 29%; stretches Si–N"}, {"frequency_cm-1": 891, "symmetry": "B1u", "allowed_in": "infrared", "gruneisen_parameter": 0.96, "slope_cm-1_per_GPa": 6.2, "kinetic_energy_and_motion": "N 62%, Si 37%; stretches Si–N"}, {"frequency_cm-1": 895, "symmetry": "B2u", "allowed_in": "infrared", "gruneisen_parameter": 0.94, "slope_cm-1_per_GPa": 6.2, "kinetic_energy_and_motion": "N 62%, Si 37%; stretches Si–N"}, {"frequency_cm-1": 899, "symmetry": "Ag", "allowed_in": "Raman", "gruneisen_parameter": 0.92, "slope_cm-1_per_GPa": 6.0, "kinetic_energy_and_motion": "N 64%, Si 36%; stretches Si–N"}, {"frequency_cm-1": 911, "symmetry": "B3g", "allowed_in": "Raman", "gruneisen_parameter": 0.95, "slope_cm-1_per_GPa": 6.3, "kinetic_energy_and_motion": "N 72%, Si 26%; stretches Si–N"}, {"frequency_cm-1": 912, "symmetry": "B1g", "allowed_in": "Raman", "gruneisen_parameter": 0.88, "slope_cm-1_per_GPa": 5.9, "kinetic_energy_and_motion": "N 66%, Si 33%; stretches Si–N"}, {"frequency_cm-1": 915, "symmetry": "B2g", "allowed_in": "Raman", "gruneisen_parameter": 0.9, "slope_cm-1_per_GPa": 6.0, "kinetic_energy_and_motion": "N 68%, Si 31%; stretches Si–N"}, {"frequency_cm-1": 937, "symmetry": "B2u", "allowed_in": "infrared", "gruneisen_parameter": 1.1, "slope_cm-1_per_GPa": 7.5, "kinetic_energy_and_motion": "N 80%, Si 19%; stretches Si–N"}, {"frequency_cm-1": 938, "symmetry": "Ag", "allowed_in": "Raman", "gruneisen_parameter": 1.09, "slope_cm-1_per_GPa": 7.4, "kinetic_energy_and_motion": "N 81%, Si 18%; stretches Si–N"}, {"frequency_cm-1": 948, "symmetry": "B2g", "allowed_in": "Raman", "gruneisen_parameter": 1.08, "slope_cm-1_per_GPa": 7.5, "kinetic_energy_and_motion": "N 84%; stretches Si–N"}, {"frequency_cm-1": 948, "symmetry": "Au", "allowed_in": "neither Raman nor infrared", "gruneisen_parameter": 1.08, "slope_cm-1_per_GPa": 7.5, "kinetic_energy_and_motion": "N 83%; stretches Si–N"}], "bulk_modulus_GPa": 137, "percent_change_of_axes_for_1_percent_of_volume": {"a": 0.37, "b": 0.31, "c": 0.33}}, "ground_state": {"method": "r²SCAN", "program": "dft", "energy_above_hull_meV_per_atom": 0, "magnetic_order": "none"}, "notes_on_the_results": {"notes": ["A separate calculation of its harmonic spectrum, by frozen waves, found no imaginary mode at its own wavevectors."]}, "run_times": {"this_property": ["r²SCAN relaxation in a fixed cell, 6 runs (68 atoms, 48 k-points): from 34 s (2 steps) to 66 s (5 steps) on 16 vCPUs (AMD EPYC), summing to 4.9 min.", "r²SCAN DFPT Γ-point phonons with their ground state, 3 runs (68 atoms, 12 k-points): 1.7 to 1.8 min each on 16 vCPUs (AMD EPYC), summing to 5.2 min.", "Together these used 2.7 vCPU-hours."]}}